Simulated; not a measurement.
{"material": "amorphous TeO₂", "defect": "interstitial O", "method": "These results are calculated by density functional theory, in the hybrid HSE06 unless a key names another functional. The film is modelled by 6 periodic cells, with no surface, which were chosen from 8 for a low energy and a wide gap. First the learned potential PET-MAD-S 1.6 quenched them from the melt at about 50 K/ps, with springs to keep hot anions from pairing. r²SCAN then aged each by keeping whichever of over 100 local disturbances lowered it, and r²SCAN+rVV10 relaxed it to zero stress. Plain r²SCAN then relaxed its atoms once more. Each site is a random hollow of a cell. The film only relaxes about the defect, and isn't melted or annealed with it. The search can move the defect by a bond or more, and to another place at each charge. Our plane-wave PAW DFT code relaxed each charge at fixed volume and spin, first in r²SCAN (500 eV) from distorted starts and from the neighbouring charges' structures, and then in HSE06 (450 eV) from the best of those, at Γ. Spin–orbit coupling and zero-point motion are left out. Charged cells have Kumagai and Oba's correction, and vertical levels that of Gake et al., both in our own code, with the film's dielectric constants from perturbation theory in r²SCAN, at Γ in one to three of its cells.", "known_error": "In our tests, mostly on vacancies, H and main-group guests in oxides and nitrides, a site's thermodynamic level in HSE06 moved by 0.05 eV in VASP at the same structures (root mean square), by 0.2 in a cell four times as large, and by 0.2 with 60% more starts, which moved a mean of six sites by 0.1. Most hardly moved, and a few by 1 eV or more. Those starts moved HSE06's vertical levels by 0.4 eV, and formation energies in both HSE06 and r²SCAN by 0.2, apart from two sites in Si₃N₄. Where we compared them, HSE06's gaps of such cells lay from about 1.5 eV under measured ones (SiO₂ and AlN) to about 1 over (Nb₂O₅), so whether a level near an edge is in a real film's gap isn't settled.", "check_against_measurements": "In HSE06, eleven vertical levels in amorphous oxides were 0.9 eV from measured absorption, photoemission and detrapping energies (root mean square), which misses our bar of 0.6, though an absorption also has the attraction that these leave out. The error in a change was 1.2 eV, against 2.1 for predicting none. HSE06's thermodynamic levels in two silicate glasses failed against redox potentials in melts: under 80% of pairs were in order, and changes were worse than predicting none. A melt compensates each charge and these cells don't, and the errors follow the defect's charge, by about 1 eV for each unit.", "definitions": "A level is the Fermi level at which two relaxed charges are equal in energy, whatever barrier lies between them. A vertical level keeps the atoms of its first charge, and has no attraction between electron and hole. Each method's edges are its own highest filled and lowest empty levels of the same cell with nothing added. They can be tail states, and they and the film's own traps can lie on the miscoordinated atoms that a fast quench leaves. U is the level at which a charge gains an electron less that at which it loses one. It is given only at sites where every carrier is on or beside the defect, so its mean needn't be the difference of the mean levels. A carrier counts as spread if under about half of it lies in a sphere of 15 atoms' volume. So small a cell can't hold a shallow, hydrogen-like state. A state with no unpaired electron is spin-restricted. Each method has its own state of each charge, which is the lowest that it found, except that one with a spread carrier has to be 0.7 eV lower to count, and one with a carrier trapped elsewhere 0.5 eV. Charges that weren't tried can be lower, as the film itself can trap further carriers. A bond is any contact within 0.45 Å of the covalent radii's sum that no third atom bridges at over 80°. Formation energies have the Fermi level at the method's own valence edge, and exchange atoms with O₂ molecules. They leave out what the glass itself gained, where undoing the defect shows a gain. An atom's spin or share is that in its Voronoi cell.", "charges_tried": ["+1", "0", "−1", "−2"], "site": "1 of 6", "place_angstrom": [5.69, 2.32, 6.89], "the_host_cells_atoms_by_number_of_bonds_in_r2scan": {"O": {"1": 5, "2": 60, "3": 3}, "Te": {"3": 7, "4": 22, "5": 5}}, "structure_before_relaxing_made_from_the_r2scan_host": {"lattice_angstrom": [[11.894, 0.206, -0.217], [0.2, 11.79, -0.19], [-0.205, -0.193, 11.288]], "positions_angstrom": {"O1": [2.21, 4.46, 8.85], "O2": [6.53, 3.97, 1.9], "O3": [2.12, 2.69, 11.15], "O4": [11.1, 4.99, 8.81], "O5": [1.44, 1.17, 5.72], "O6": [6.13, 6.05, 4.78], "O7": [7.76, 10.68, 8.8], "O8": [3.47, 2.15, 4.01], "O9": [0.58, 11.64, 7.72], "O10": [4.04, 11.65, 2.13], "O11": [8.65, 6.11, 3.17], "O12": [6.96, 3.27, 10.67], "O13": [4.02, 6.39, 2.99], "O14": [11.91, 0.46, 3.12], "O15": [9.44, 11.64, 6.74], "O16": [11.29, 5.14, 3.7], "O17": [0.77, 2.65, 7.85], "O18": [10.37, 1.85, 8.34], "O19": [0.16, 1.11, 0.31], "O20": [1.53, 3.84, 5.08], "O21": [10.09, 8.66, 6.51], "O22": [5.46, 8.02, -0.39], "O23": [8.98, 9.39, 4.26], "O24": [7.73, 1.47, 8.66], "O25": [0.63, 7.56, 5.93], "O26": [10.71, 2.7, 3.74], "O27": [9.39, 2.39, 10.83], "O28": [6.33, 3.64, 8.11], "O29": [0.35, 8.3, 0.06], "O30": [11.64, 10.17, 4.73], "O31": [12.02, 7.44, 8.4], "O32": [8.0, 5.2, 6.69], "O33": [4.45, 2.4, 1.49], "O34": [3.13, 10.97, 8.52], "O35": [6.31, 9.31, 4.56], "O36": [0.74, 5.66, 11.02], "O37": [1.7, 5.24, 2.71], "O38": [11.4, 3.94, 1.26], "O39": [2.45, 9.65, 5.96], "O40": [6.12, 10.71, 0.48], "O41": [1.03, 10.29, 10.0], "O42": [5.08, 10.09, 6.92], "O43": [4.25, 8.02, 4.93], "O44": [8.81, 5.07, 0.49], "O45": [7.54, 7.85, 6.52], "O46": [4.6, 9.09, 2.47], "O47": [10.01, 6.34, 5.62], "O48": [10.79, 3.91, 6.27], "O49": [5.95, 3.59, 5.44], "O50": [4.11, 0.69, 6.38], "O51": [7.52, 6.53, 9.45], "O52": [8.77, 10.65, 0.3], "O53": [3.41, 1.8, 8.74], "O54": [6.19, 1.81, 3.61], "O55": [4.81, 6.1, 9.04], "O56": [1.64, 10.48, 1.33], "O57": [2.61, 7.63, 10.27], "O58": [3.59, 5.32, 0.14], "O59": [3.02, 0.16, 11.17], "O60": [1.59, 7.94, 3.24], "O61": [7.55, 11.6, 4.53], "O62": [8.55, 2.24, 5.02], "O63": [9.66, 8.86, 9.7], "O64": [9.25, 0.77, 2.26], "O65": [7.17, 1.32, 0.73], "O66": [2.77, 7.43, 7.61], "O67": [7.71, 7.5, 0.85], "O68": [11.44, 9.77, 2.12], "Te69": [6.1, 5.13, 6.54], "Te70": [9.26, 6.58, 1.53], "Te71": [10.16, 0.87, 3.9], "Te72": [7.91, 9.32, 10.11], "Te73": [1.35, 8.66, 7.29], "Te74": [10.76, 8.46, 4.71], "Te75": [4.12, 7.83, 9.1], "Te76": [2.84, 1.34, 1.45], "Te77": [12.37, 4.76, 7.45], "Te78": [7.64, 11.56, 1.57], "Te79": [4.21, 9.98, 5.25], "Te80": [1.49, 0.18, 9.62], "Te81": [2.44, 6.72, 0.54], "Te82": [5.63, 7.49, 3.6], "Te83": [6.3, 6.21, 10.78], "Te84": [2.8, 2.44, 5.76], "Te85": [0.64, 3.61, 3.24], "Te86": [5.13, 3.34, 3.06], "Te87": [1.01, 10.26, 3.34], "Te88": [6.88, 1.57, 5.43], "Te89": [11.19, 6.9, 9.94], "Te90": [11.53, 1.53, 6.77], "Te91": [3.37, 3.54, 10.01], "Te92": [9.76, 4.54, 4.77], "Te93": [4.47, 0.24, 8.17], "Te94": [7.79, 9.93, 5.64], "Te95": [7.96, 3.34, 9.02], "Te96": [9.04, 7.0, 7.18], "Te97": [11.92, 10.37, 0.14], "Te98": [2.41, 6.52, 4.06], "Te99": [9.42, 11.98, 8.54], "Te100": [8.15, 3.11, 1.05], "Te101": [4.36, 10.14, 0.96], "Te102": [11.28, 2.83, 10.88], "O103": [5.69, 2.32, 6.89]}}, "gap_in_hse06_ev": 4.0, "gap_in_r2scan_ev": 3.18, "levels": [{"charges": "+1/0", "above_valence_edge_in_hse06_ev": 0.91, "below_conduction_edge_in_hse06_ev": 3.09, "above_valence_edge_in_r2scan_ev": 0.53, "notes_on_hse06": ["Here a carrier lies mainly on the film's atoms beyond the defect's first neighbours at charge +1, in a trap that the film has anyway or that the defect made, or the defect has moved."]}, {"charges": "0/−1", "above_valence_edge_in_hse06_ev": 2.26, "below_conduction_edge_in_hse06_ev": 1.74, "above_valence_edge_in_r2scan_ev": 1.64}, {"charges": "−1/−2", "above_valence_edge_in_hse06_ev": 1.38, "below_conduction_edge_in_hse06_ev": 2.62, "above_valence_edge_in_r2scan_ev": 0.97}, {"charges": "0/−2", "above_valence_edge_in_hse06_ev": 1.82, "below_conduction_edge_in_hse06_ev": 2.18, "above_valence_edge_in_r2scan_ev": 1.3}], "vertical_levels": [{"from_charge": "+1", "to_charge": "0", "above_valence_edge_in_hse06_ev": 2.47, "below_conduction_edge_in_hse06_ev": 1.53}, {"from_charge": "0", "to_charge": "−1", "above_valence_edge_in_hse06_ev": 3.77, "below_conduction_edge_in_hse06_ev": 0.24}, {"from_charge": "−1", "to_charge": "0", "above_valence_edge_in_hse06_ev": 0.56, "below_conduction_edge_in_hse06_ev": 3.44}, {"from_charge": "−1", "to_charge": "−2", "above_valence_edge_in_hse06_ev": 2.85, "below_conduction_edge_in_hse06_ev": 1.15}, {"from_charge": "−2", "to_charge": "−1", "above_valence_edge_in_hse06_ev": 0.11, "below_conduction_edge_in_hse06_ev": 3.89}], "u_by_charge_in_hse06_ev": {"−1": -0.88}, "states_in_hse06": [{"charge": "+1", "unpaired_electrons": 1, "carriers": "some trapped elsewhere in the film", "lowest_of_the_charges_tried_at_fermi_levels": "below 0.91 eV", "formation_energy_in_hse06_ev": -0.52, "formation_energy_in_r2scan_ev": -0.37, "correction_included_in_hse06_ev": 0.06, "bonds_of_the_added_O": "Te at 1.89, Te at 2.10 Å", "O_atoms_that_moved_over_1.2_angstrom_and_may_have_moved_the_defect": 2, "atoms_with_most_spin": [{"atom": "Te88", "spin": 0.28, "from_the_added_atom_angstrom": 1.9, "bonds": "O at 1.85, O at 1.89, O at 1.95, O at 2.10, O at 2.16 Å"}, {"atom": "O54", "spin": 0.2, "from_the_added_atom_angstrom": 3.9, "bonds": "Te at 1.91, Te at 2.16 Å"}, {"atom": "O103", "spin": 0.19}, {"atom": "O49", "spin": 0.1, "from_the_added_atom_angstrom": 3.2, "bonds": "Te at 1.90, Te at 2.10 Å"}], "trapped_pairs": [{"what": "two holes, on a Te that five or six short bonds show to be hexavalent", "mainly_on": [{"atom": "Te80", "from_the_added_atom_angstrom": 5.4, "bonds": "O at 1.89, O at 1.90, O at 1.92, O at 1.95, O at 1.95, O at 1.98 Å"}]}], "unpaired_electrons_tried_in_either_method": [1, 3], "starts": {"HSE06": 1, "r²SCAN": 18}, "largest_force_ev_per_angstrom": 0.017, "relaxed_positions_of_atoms_that_moved_over_0.15_angstrom": {"O2": [6.39, 4.21, 1.42], "O3": [1.81, 3.0, 11.35], "O4": [11.03, 5.1, 8.67], "O5": [1.08, 1.12, 5.45], "O6": [5.91, 5.73, 4.69], "O7": [7.94, 10.6, 8.95], "O8": [3.36, 1.91, 3.94], "O9": [0.78, 11.85, 8.06], "O10": [4.09, 11.51, 2.29], "O11": [8.62, 5.68, 3.0], "O12": [7.35, 3.45, 10.37], "O14": [12.0, 0.32, 2.8], "O15": [9.97, 11.57, 7.24], "O17": [0.61, 2.68, 7.76], "O18": [10.31, 1.96, 8.58], "O19": [0.46, 1.15, -0.36], "O21": [10.0, 8.65, 6.39], "O23": [9.01, 9.6, 4.15], "O24": [7.72, 1.36, 8.8], "O27": [9.72, 2.28, 11.01], "O28": [6.16, 3.65, 8.11], "O31": [11.96, 7.58, 8.37], "O32": [7.6, 5.36, 6.73], "O34": [3.17, 10.79, 8.77], "O35": [6.31, 9.98, 4.58], "O38": [11.6, 3.81, 1.23], "O39": [2.5, 9.45, 5.89], "O40": [6.19, 10.79, 0.6], "O42": [5.01, 10.0, 7.04], "O43": [4.53, 8.05, 5.09], "O44": [9.27, 5.18, 0.29], "O45": [7.41, 8.05, 6.06], "O46": [4.79, 9.0, 2.5], "O47": [9.64, 6.36, 5.39], "O48": [10.68, 4.06, 6.2], "O49": [5.48, 3.35, 5.6], "O50": [3.49, 0.28, 6.51], "O51": [7.5, 7.04, 9.39], "O52": [8.82, 10.69, 0.53], "O53": [2.68, 1.59, 9.18], "O54": [6.7, 2.31, 3.36], "O55": [4.87, 6.25, 8.93], "O56": [1.74, 10.19, 1.39], "O58": [3.55, 5.39, -0.02], "O59": [2.86, 0.16, 11.41], "O61": [8.11, 12.04, 4.64], "O62": [8.05, 2.57, 6.28], "O63": [9.74, 8.88, 10.1], "O65": [7.43, 1.39, 0.53], "O67": [7.62, 7.31, 0.91], "O68": [11.52, 9.59, 2.2], "Te69": [5.74, 4.97, 6.56], "Te71": [10.47, 0.82, 3.77], "Te72": [7.98, 9.32, 10.36], "Te76": [2.91, 1.25, 1.91], "Te77": [12.27, 4.75, 7.29], "Te78": [7.74, 11.82, 1.61], "Te80": [1.69, 0.11, 9.86], "Te82": [5.66, 7.37, 3.71], "Te83": [6.29, 6.29, 10.57], "Te84": [2.55, 2.19, 5.65], "Te86": [5.36, 3.52, 2.74], "Te87": [1.14, 10.09, 3.33], "Te88": [6.7, 1.65, 5.42], "Te90": [11.29, 1.39, 7.05], "Te91": [3.08, 3.52, 10.07], "Te92": [9.65, 4.57, 4.66], "Te93": [4.5, -0.04, 8.04], "Te94": [7.87, 10.22, 5.56], "Te95": [7.95, 3.23, 8.48], "Te96": [8.72, 7.09, 6.93], "Te97": [11.98, 10.21, 0.21], "Te99": [9.43, 12.01, 8.96], "Te100": [8.42, 3.21, 0.7], "Te101": [4.51, 10.06, 1.02], "Te102": [11.55, 3.03, 10.74], "O103": [6.12, 0.5, 6.81]}}, {"charge": "0", "unpaired_electrons": 0, "carriers": "on or beside the defect", "lowest_of_the_charges_tried_at_fermi_levels": "above 0.91 eV and below 1.82 eV", "formation_energy_in_hse06_ev": 0.39, "formation_energy_in_r2scan_ev": 0.16, "bonds_of_the_added_O": "Te at 1.79, Te at 2.28 Å", "O_atoms_that_moved_over_1.2_angstrom_and_may_have_moved_the_defect": 1, "trapped_pairs": [{"what": "two holes, on a Te that five or six short bonds show to be hexavalent", "mainly_on": [{"atom": "Te88", "from_the_added_atom_angstrom": 1.8, "bonds": "O at 1.79, O at 1.80, O at 1.88, O at 1.93, O at 2.00 Å"}]}], "unpaired_electrons_tried_in_either_method": [0, 2], "starts": {"HSE06": 2, "r²SCAN": 18}, "largest_force_ev_per_angstrom": 0.033, "relaxed_positions_of_atoms_that_moved_over_0.15_angstrom": {"O5": [1.16, 1.29, 5.42], "O6": [5.9, 5.97, 4.89], "O7": [7.9, 10.56, 8.84], "O9": [0.72, 11.65, 7.66], "O14": [11.89, 0.35, 2.94], "O15": [9.75, 11.6, 7.0], "O18": [10.49, 1.77, 8.59], "O20": [1.66, 3.93, 5.07], "O24": [7.82, 1.38, 8.83], "O32": [7.89, 5.33, 6.71], "O34": [3.11, 10.87, 8.68], "O35": [6.29, 9.53, 4.54], "O45": [7.54, 7.99, 6.34], "O50": [3.47, 0.29, 6.48], "O51": [7.52, 6.82, 9.44], "O55": [4.87, 6.23, 8.92], "O61": [7.79, 11.83, 4.55], "O62": [8.56, 2.42, 5.65], "O63": [9.67, 8.8, 9.97], "O67": [7.57, 7.43, 0.9], "Te71": [10.31, 0.86, 3.84], "Te79": [4.06, 10.09, 5.32], "Te83": [6.25, 6.28, 10.66], "Te84": [2.66, 2.32, 5.68], "Te88": [6.94, 1.69, 5.35], "Te90": [11.38, 1.44, 6.9], "Te91": [3.39, 3.4, 9.95], "Te99": [9.47, 11.9, 8.77], "O103": [5.97, 0.99, 6.69]}}, {"charge": "−1", "unpaired_electrons": 1, "carriers": "on or beside the defect", "formation_energy_in_hse06_ev": 2.66, "formation_energy_in_r2scan_ev": 1.8, "correction_included_in_hse06_ev": 0.03, "bonds_of_the_added_O": "Te at 1.91, Te at 2.05 Å", "O_atoms_that_moved_over_1.2_angstrom_and_may_have_moved_the_defect": 1, "atoms_with_most_spin": [{"atom": "Te88", "spin": 0.28, "from_the_added_atom_angstrom": 1.9, "bonds": "O at 1.81, O at 1.91, O at 1.95, O at 2.12, O at 2.15 Å"}, {"atom": "O103", "spin": 0.22}, {"atom": "O54", "spin": 0.18, "from_the_added_atom_angstrom": 3.9, "bonds": "Te at 1.90, Te at 2.12 Å"}], "unpaired_electrons_tried_in_either_method": [1], "starts": {"HSE06": 1, "r²SCAN": 18}, "largest_force_ev_per_angstrom": 0.035, "relaxed_positions_of_atoms_that_moved_over_0.15_angstrom": {"O1": [2.28, 4.36, 8.75], "O2": [6.48, 4.14, 1.63], "O5": [1.24, 1.29, 5.45], "O7": [7.91, 10.59, 8.86], "O9": [0.72, 11.62, 7.62], "O12": [7.13, 3.4, 10.58], "O14": [11.77, 0.37, 3.05], "O15": [9.69, 11.58, 6.93], "O18": [10.51, 1.76, 8.5], "O20": [1.71, 3.95, 5.12], "O24": [7.87, 1.4, 8.91], "O26": [10.56, 2.69, 3.75], "O27": [9.51, 2.47, 10.94], "O34": [3.1, 10.83, 8.62], "O38": [11.6, 4.02, 1.3], "O44": [8.98, 5.13, 0.49], "O49": [5.79, 3.56, 5.5], "O50": [3.64, 0.27, 6.46], "O51": [7.53, 6.76, 9.43], "O54": [6.44, 2.07, 3.32], "O62": [8.33, 2.31, 5.63], "O63": [9.68, 8.82, 10.01], "O65": [7.25, 1.42, 0.6], "Te78": [7.55, 11.74, 1.55], "Te79": [4.09, 10.1, 5.32], "Te84": [2.74, 2.35, 5.64], "Te86": [5.21, 3.42, 2.82], "Te88": [6.68, 1.6, 5.37], "Te91": [3.44, 3.39, 9.86], "Te93": [4.57, 0.09, 8.11], "Te95": [8.07, 3.28, 8.92], "Te99": [9.51, 11.91, 8.71], "O103": [6.14, 0.88, 7.06]}}, {"charge": "−2", "unpaired_electrons": 0, "lowest_of_the_charges_tried_at_fermi_levels": "above 1.82 eV", "formation_energy_in_hse06_ev": 4.04, "formation_energy_in_r2scan_ev": 2.77, "correction_included_in_hse06_ev": 0.23, "bonds_of_the_added_O": "Te at 1.93, Te at 1.98 Å", "O_atoms_that_moved_over_1.2_angstrom_and_may_have_moved_the_defect": 2, "unpaired_electrons_tried_in_either_method": [0], "starts": {"HSE06": 2, "r²SCAN": 13}, "largest_force_ev_per_angstrom": 0.022, "relaxed_positions_of_atoms_that_moved_over_0.15_angstrom": {"O1": [2.37, 4.27, 8.65], "O2": [6.45, 4.2, 1.32], "O3": [2.25, 2.64, 11.0], "O4": [11.24, 4.93, 8.8], "O5": [1.21, 1.27, 5.45], "O6": [6.24, 6.28, 4.74], "O7": [7.94, 10.46, 8.89], "O9": [0.72, 11.58, 7.58], "O10": [3.87, 11.7, 2.14], "O11": [8.71, 5.59, 3.02], "O12": [7.29, 3.46, 10.29], "O14": [11.79, 0.33, 2.96], "O15": [9.69, 11.51, 6.93], "O18": [10.52, 1.7, 8.48], "O19": [0.38, 1.17, 0.39], "O20": [1.67, 3.94, 5.2], "O24": [7.82, 1.31, 8.89], "O26": [10.56, 2.66, 3.74], "O27": [9.62, 2.28, 10.96], "O28": [6.17, 3.62, 7.97], "O32": [7.8, 5.32, 6.73], "O33": [4.56, 2.28, 1.3], "O34": [3.01, 10.69, 8.67], "O35": [6.35, 9.49, 4.53], "O36": [0.9, 5.59, 10.93], "O38": [11.68, 3.99, 1.3], "O40": [6.0, 10.87, 0.5], "O41": [0.75, 10.27, 9.98], "O42": [4.99, 9.84, 6.98], "O44": [9.21, 5.15, 0.27], "O45": [7.52, 8.0, 6.51], "O47": [9.77, 6.36, 5.49], "O49": [5.59, 3.82, 5.32], "O50": [3.6, 0.16, 6.57], "O51": [7.51, 6.96, 9.41], "O52": [8.64, 10.72, 0.5], "O53": [3.58, 1.66, 8.72], "O54": [6.63, 2.21, 3.18], "O55": [4.88, 6.25, 8.94], "O56": [1.57, 10.3, 1.32], "O58": [3.75, 5.34, 0.07], "O61": [7.71, 11.84, 4.63], "O62": [7.98, 2.38, 6.28], "O63": [9.67, 8.76, 10.24], "O65": [7.26, 1.42, 0.43], "O67": [7.64, 7.27, 0.94], "O68": [11.43, 9.58, 2.17], "Te69": [5.9, 5.28, 6.38], "Te72": [7.9, 9.28, 10.36], "Te78": [7.51, 11.87, 1.54], "Te79": [4.04, 10.12, 5.37], "Te80": [1.48, 0.03, 9.59], "Te81": [2.58, 6.65, 0.5], "Te82": [5.62, 7.72, 3.57], "Te83": [6.29, 6.22, 10.58], "Te84": [2.73, 2.34, 5.61], "Te86": [5.36, 3.45, 2.65], "Te88": [6.48, 1.53, 5.54], "Te89": [11.3, 6.75, 9.93], "Te91": [3.53, 3.32, 9.78], "Te93": [4.57, -0.09, 8.2], "Te95": [7.92, 3.15, 8.38], "Te97": [11.82, 10.19, 0.17], "Te98": [2.54, 6.61, 4.11], "Te99": [9.49, 11.87, 8.71], "Te100": [8.23, 3.22, 0.68], "Te102": [11.44, 2.83, 10.93], "O103": [6.13, 0.51, 7.13]}}]}